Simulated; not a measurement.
{"formula": "PbGeO3", "space_group": "R-3", "property": "refractive index and optical absorption", "method": {"name": "r²SCAN by independent particles, moved to HSE06's gap, without excitons, local fields, phonons or spin–orbit coupling", "program": "dft", "known_error": "In our tests on 54 crystals with direct gaps over 1.2 eV, it missed the refractive index measured below the gap by 3% on average, while Abbe numbers were about a quarter too high, and absorption near the edge was often only half the measured."}, "notes": ["If p, d or f levels of Pb form a band edge, spin–orbit coupling mixes them, which can brighten a weak or forbidden transition, though not one that parity forbids, and can shrink the spread between polarisations.", "The onsets share the error of HSE06's gap. In our tests on 31 oxides and halides of Zn, Cd, Ga, In, Ge, Sn or Sb, HSE06's gap was nearly always narrower than the measured one, by 0.55 eV on average.", "Coordinates of k are in the reciprocal axes of the conventional cell.", "The remaining notes are on the crystal's structure and ground state.", "The gap in r²SCAN is typically 20 to 30% too narrow, by our tests.", "With spin–orbit coupling a gap in r²SCAN is usually too narrow, so it needn't be nearer the real one than the gap without."], "caution": "Some of these results are doubtful; see the notes after them.", "structure": {"cell": {"a": 15.636, "c": 7.289}, "sites": [["Pb", "18f", 0.0466, 0.2542, 0.463], ["Ge", "18f", 0.0428, 0.2204, 0.9778], ["O", "18f", 0.0004, 0.2538, 0.7852], ["O", "18f", 0.0167, 0.4532, 0.8013], ["O", "18f", 0.056, 0.8769, 0.8986]], "relaxed_in": "r²SCAN", "starting_structure": "a measured one from the Crystallography Open Database"}, "values": {"refractive_index_at_long_wavelengths": 1.93, "electronic_permittivity": 3.72, "refractive_index_at_589_nm": 1.98, "birefringence_at_long_wavelengths": 0.009, "birefringence_at_589_nm": 0.009, "abbe_number": 25, "onset_of_direct_absorption_at_1_per_μm_eV": 4.46, "onset_above_band_gap_eV": 0.61, "onset_of_direct_absorption_at_10_per_μm_eV": 4.88, "direct_absorption_at_589_nm_per_μm": 0, "efficiency_of_an_ideal_solar_cell_0.5_μm_thick_by_direct_absorption_percent": 0.0}, "measured": ["Measured on PbGeO3 (phase not stated): refractive index 2.042 (mean index)."], "ground_state": {"method": "r²SCAN", "program": "dft", "energy_above_hull_meV_per_atom": 0, "magnetic_order": "none"}, "notes_on_the_results": {"notes": ["Every transition is moved up by 0.71 eV, which makes the least direct gap 4.09 eV, as in HSE06. The band gap in HSE06 is 3.85 eV, and without phonons nothing is absorbed between the two.", "The transition across r²SCAN's least direct gap, at a point near k = (0.17, −0.08, 0.5), is weak: its Kane energy 2|p|²/m is 0.04 eV, as a mean over polarisations (0.06 across c and 0.00 along c). The first transition at that point whose mean Kane energy is 1 eV or more lies 0.79 eV higher.", "Direct absorption that is under 1 per μm, but can still matter in a thick piece, begins at the least direct gap of 4.09 eV.", "Some polarisation reaches 1 per μm at 4.45 eV, and at 4.63 eV all of them do, a spread of 0.19 eV. By axis, it is first reached at 4.45 eV across c and 4.63 eV along c.", "Up to 11 eV, the mean ε₂, smoothed by 0.1 eV, has peaks of 4.4 at 6.1 eV and 4.4 at 7.4 eV.", "Spin–orbit coupling, which is left out, narrows the least direct gap by 0.14 eV, and may move the onsets by as much.", "The remaining notes are on the crystal's structure and ground state.", "The ground state's band edges weren't searched for again with spin–orbit coupling, so its gap with that may be too wide."]}, "run_times": {"this_property": ["HSE06 single point with band energies (30 atoms, 3×3×3 k-mesh, bands at 5 k-points): 59 s on 16 vCPUs (AMD EPYC).", "r²SCAN single point with independent-particle optics (30 atoms, 36 k-points, 241 bands, k·p interpolation between the k-points): 67 s on 4 vCPUs (AMD EPYC).", "r²SCAN single point with independent-particle optics (30 atoms, 36 k-points, 1 k-point for the optics, 51 empty bands): 27 s on 4 vCPUs (AMD EPYC).", "Together these used 22 vCPU-minutes."]}}